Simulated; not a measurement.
{"formula": "Sc5Ga4", "space_group": "C2/m", "property": "electric field gradients and quadrupole couplings", "method": {"name": "r²SCAN", "program": "dft", "known_error": "In our tests on 74 crystals, 83 quadrupole couplings of various elements lay typically 10% from the measured ones, and within 25% four times in five, though small ones can be far off."}, "notes": ["The gradients are for atoms at rest. Vzz is the tensor's principal value of largest size. A coupling is the size of eQVzz/h, for the isotope's tabulated quadrupole moment Q (Stone, IAEA, INDC(NDS)-0833, 2021). A site's number counts its element's sites in the structure's order."], "caution": "Some of these results are doubtful; see the notes after them.", "structure": {"cell": {"a": 10.144, "b": 4.185, "c": 9.372, "beta": 112.96}, "sites": [["Sc", "2a", 0, 0, 0], ["Sc", "4i", 0.0954, 0, 0.3883], ["Sc", "4i", 0.244, 0, 0.8249], ["Ga", "4i", 0.3741, 0, 0.3891], ["Ga", "4i", 0.4477, 0, 0.1607]], "relaxed_in": "r²SCAN", "starting_structure": "a calculated one from the Alexandria database"}, "values": {"sites": {"Sc1": {"Vzz_1e21_V_per_m2": 6.47, "asymmetry": 0.5, "isotope": "45Sc", "quadrupole_coupling_size_MHz": 34.4, "highest_NQR_line_MHz": 7.18}, "Sc2": {"Vzz_1e21_V_per_m2": 1.88, "asymmetry": 0.31, "isotope": "45Sc", "quadrupole_coupling_size_MHz": 9.99, "highest_NQR_line_MHz": 2.12}, "Sc3": {"Vzz_1e21_V_per_m2": -1.42, "asymmetry": 0.36, "isotope": "45Sc", "quadrupole_coupling_size_MHz": 7.53, "highest_NQR_line_MHz": 1.59}, "Ga1": {"Vzz_1e21_V_per_m2": -3.8, "asymmetry": 0.83, "Vzz_axis": "along b", "isotope": "69Ga", "quadrupole_coupling_size_MHz": 15.7, "highest_NQR_line_MHz": 8.71}, "Ga2": {"Vzz_1e21_V_per_m2": -4.67, "asymmetry": 0.19, "Vzz_axis": "along b", "isotope": "69Ga", "quadrupole_coupling_size_MHz": 19.3, "highest_NQR_line_MHz": 9.72}}}, "ground_state": {"method": "r²SCAN", "program": "dft", "energy_above_hull_meV_per_atom": 39, "magnetic_order": "none"}, "notes_on_the_results": {"notes": ["By Löwdin's projections, Ga1's p orbital along the axis of Vzz holds 1.01 electrons, and the two across it 0.87 each on average; Ga2's p orbital along the axis of Vzz holds 1.03 electrons, and the two across it 0.91 each on average. These counts move charge from anions to cations, so they compare only between sites with like neighbours, and to about 0.03 electron. In our tests an imbalance of under 0.2 electron followed the gradient poorly.", "At Sc1, Sc2 and Sc3, a coarser mesh of k-points may change the gradient by up to a quarter, or by 0.04 × 10²¹ V/m² where it is small.", "Where the asymmetry is near 1, Vzz's sign and axis say little.", "The remaining notes are on the crystal's structure and ground state.", "Another structure of this formula, one from OQMD in space group P2_1/c, lies 24 meV per atom below the crystal."]}, "run_times": {"this_property": ["r²SCAN single point with electric field gradients, 2 runs (9 atoms): 16 s (1,152 k-points) and 33 s (2,304 k-points) on 16 vCPUs (AMD EPYC).", "r²SCAN single point (9 atoms, 540 k-points): 16 s on 16 vCPUs (AMD EPYC).", "Together these used 17 vCPU-minutes."]}}